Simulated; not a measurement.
{"conductor": "MoSi2 (C11b)", "grain_boundary": "asymmetric 60° boundary (-9 3 4)/(-5 -1 20)", "guest": "S", "series": ["3.32 guests per nm² at the asymmetric 60° boundary (-9 3 4)/(-5 -1 20) of MoSi2 (C11b)"], "method_of_the_energies": "Plane-wave PAW DFT in our DFT code, at 0 K, without vibrations or spin–orbit coupling. The periodic cell has 293 atoms, and two boundaries about 17 Å apart, which an inversion makes alike. r²SCAN relaxed its atoms (to 0.015 eV/Å, on a coarser mesh, and without the program's test for saddles) and its third vector. The energies are single points on a mesh of 16 k-points in the whole zone, in a single layer along the normal, with a Gaussian smearing of 0.15 eV extrapolated to none, and with the search for lower electronic states on. Those in PBEsol and RPBE are on r²SCAN's structures, scaled evenly to each method's own bulk volume. The plane waves fade out smoothly around 540 eV in r²SCAN, 510 eV in PBEsol and 510 eV in RPBE. The segregation energy is the mean cost of moving a guest to the boundary from the perfect crystal, so a negative one favours the boundary. In the perfect crystal the guest is taken as an added atom, and has the lowest of 3 forms that r²SCAN relaxed, in holes that a learned potential proposed. That cell is fixed, and has 288 sites and 36 k-points. Any of the host's formula units that are gained or lost count at the bulk's energy. The clean boundary has the same cutoffs and k-points.", "method_of_the_resistance": "Landauer transmission at zero bias between two semi-infinite perfect crystals, from plane-wave PAW DFT in our DFT code, in r²SCAN, PBEsol and LAK (the meta-GGA of Lebeda, Aschebrock and Kümmel), all on one structure. The junction's potential comes from a slab of 508 atoms, with about 20 Å or more of each crystal, k-points that span 38 Å or more, a Gaussian smearing of 0.1 eV and no search for lower electronic states. Each crystal's potential comes from a bulk run of its own. The plane waves fade out smoothly around 540 eV in r²SCAN, 510 eV in PBEsol and 570 eV in LAK. The conductance per area, G, is averaged over the electrons' energies at 300 K, with the atoms at rest, and is summed over 114 inequivalent k-points in r²SCAN, on a fixed mesh of 16×14. With G₁ and G₂ the perfect crystals' ballistic conductances, the specific resistance is 1/G − (1/G₁ + 1/G₂)/2, a formula that takes the arriving electrons' directions to be randomised. 1 fΩ m² is 10⁻¹⁵ Ω m². The junction is one boundary of the periodic cell, cut midway to the next on each side, and not relaxed again. The program's second, refined self-consistent run was left out.", "structure_found_by": "The clean boundary is the lowest that r²SCAN relaxed after a search on learned potentials. Each of its repeats was given 4 guests. 4 independent searches, and one more from their best, made 5,553 trials on the learned PET-MAD-XS, many with annealing, that varied the guests' places and the host's atoms. The learned PET-MAD ranked the best, and another learned potential annealed the lowest again, which led to this form. r²SCAN relaxed 19 candidates, and this is the lowest that ended soundly, as the relaxation's mesh ranked them. No larger repeat was tried, and the search kept the boundary to a layer about 10 Å thick. The host could rebuild, so the added resistance includes any change of the host's own form, and the segregation energy any gain that the clean boundary's search had missed.", "tests": "For three lone O and C atoms at such boundaries in Ru and Cu, finer meshes at the boundary changed the segregation energy by at most 0.025 eV (2.5%). A finer sum over k-points, with 15 Å of each crystal in place of 11, changed the added resistance by at most 3% of itself. Thicker grains weren't tested with a guest. Without one, grains about 1.7 times as thick changed the resistance by 7% in MoSi2, by 4% in Cu and by under 2% in seven other conductors. On 15 ordered grain boundaries in 11 conductors, 25 Å of each crystal in the slab changed the resistance by at most 0.5%. As a second code, SIESTA with TBtrans repeated 21 of our smaller general boundaries and faults in PBEsol, on the same structures and by the same formula. Of those, 9 had guests, and all were drawn at random. Our DFT code's whole resistance differed from SIESTA's by a median 0.9%, and by at most 19%.", "lab_check": "We found no usable measurement of what a known amount of an impurity adds to a boundary's resistance. On elemental metals' clean boundaries this method missed its lab check, as in earlier studies, since real polycrystals resisted up to several times as much. These energies haven't been compared with measurements.", "geometry": {"chosen": "At random, from the boundaries with unlike planes on the two sides that fit a small periodic cell, are turned by over 15° and lie over 10° from a symmetric one. It stands for a general boundary, but isn't a draw from a real film's.", "lower grain": {"plane": "(-9 3 4)", "along_x": "[-1 -3 0]"}, "upper grain": {"plane": "(-5 -1 20)", "along_x": "[-3 -5 -1]"}, "disorientation_deg": 60, "that_smallest_equivalent_rotation's_axis_from_the_boundary's_normal_deg": 64, "largest_strain_of_either_grain_in_the_plane_percent": 0.14, "r²SCAN_lattice_constants_A": [3.202, 3.202, 7.818]}, "doubts": ["Some of these results are doubtful; see the notes after them."], "guests_per_nm2": 3.32, "resistance": {"r²SCAN": {"specific_resistance_fOhm_m2": 39.2, "conductance_per_fOhm_m2": 0.02122, "perfect_crystal's_ballistic_conductance_per_fOhm_m2": {"lower grain": 0.117, "upper grain": 0.138}, "percent_of_channels_reflected": {"lower grain": 81.9, "upper grain": 84.6}, "percent_that_must_reflect_for_want_of_a_channel_at_the_same_wavevector_of_this_cell": {"lower grain": 25.0, "upper grain": 36.0}, "change_in_the_resistance_on_every_other_k_point_percent": -4.5}, "PBEsol": {"specific_resistance_fOhm_m2": 30.3, "conductance_per_fOhm_m2": 0.02676, "perfect_crystal's_ballistic_conductance_per_fOhm_m2": {"lower grain": 0.129, "upper grain": 0.157}, "percent_of_channels_reflected": {"lower grain": 79.3, "upper grain": 83.0}, "percent_that_must_reflect_for_want_of_a_channel_at_the_same_wavevector_of_this_cell": {"lower grain": 18.0, "upper grain": 32.0}, "change_in_the_resistance_on_every_other_k_point_percent": -11.5}, "LAK": {"specific_resistance_fOhm_m2": 54.6, "conductance_per_fOhm_m2": 0.01575, "perfect_crystal's_ballistic_conductance_per_fOhm_m2": {"lower grain": 0.105, "upper grain": 0.121}, "percent_of_channels_reflected": {"lower grain": 85.1, "upper grain": 87.0}, "percent_that_must_reflect_for_want_of_a_channel_at_the_same_wavevector_of_this_cell": {"lower grain": 34.0, "upper grain": 42.0}, "change_in_the_resistance_on_every_other_k_point_percent": 12.3}}, "its_range_across_methods_as_percent_of_their_mean": 58.7, "resistivity_that_one_such_boundary_across_a_line_every_10_nm_would_add_uOhm_cm": {"r²SCAN": 392, "PBEsol": 303, "LAK": 546}, "the_clean_boundary": {"r²SCAN_energy_J_m2": 1.73, "specific_resistance_fOhm_m2": {"r²SCAN": 21.0, "PBEsol": 18.4, "LAK": 26.2}}, "added_resistance": {"fOhm_m2": {"r²SCAN": 18.2, "PBEsol": 11.9, "LAK": 28.5}, "as_percent_of_the_clean": {"r²SCAN": 86.7, "PBEsol": 64.3, "LAK": 108.7}, "agreement": "Every method has the resistance rise.", "fOhm_m2_on_every_other_k_point": {"r²SCAN": 16.2, "PBEsol": 9.1, "LAK": 32.0}}, "the_boundary": {"about": "In r²SCAN, against the perfect crystal with as many atoms. An atom is disturbed if its dozen or so nearest neighbours lie, as a root mean square, over 0.26 Å from their places on either side, where one of the wrong element counts as missing. Those counts, the distances and the holes are of the host's atoms alone. A guest's neighbours reach to 1.25 times its shortest bond to another element, allowing for the atoms' sizes.", "guests": [{"height_over_the_boundary's_plane_A": 1.0, "neighbours_A": [["Mo", 2.36], ["Mo", 2.36], ["Mo", 2.37]], "Voronoi_volume_A3": 18.5}, {"height_over_the_boundary's_plane_A": 2.1, "neighbours_A": [["Si", 2.33], ["Mo", 2.39], ["Mo", 2.42], ["Si", 2.42]], "Voronoi_volume_A3": 17.6}, {"height_over_the_boundary's_plane_A": 0.8, "neighbours_A": [["Mo", 2.5], ["Mo", 2.51], ["Mo", 2.52], ["Mo", 2.54]], "Voronoi_volume_A3": 17.2}, {"height_over_the_boundary's_plane_A": -0.8, "neighbours_A": [["Si", 2.27], ["Mo", 2.39], ["Mo", 2.4], ["Mo", 2.42]], "Voronoi_volume_A3": 18.3}], "the_guest_in_the_bulk": {"sort": "an added atom, 0.7 Å from a site of Si, which leaves 1 Si over 1 Å from any site", "neighbours_A": [["Si", 2.06], ["Mo", 2.33], ["Mo", 2.34], ["Si", 2.36], ["Si", 2.36], ["Mo", 2.51]], "Voronoi_volume_A3": 12.0}, "host's_atoms_gained_by_each_repeat": -6, "with_the_guests": {"repeat's_area_A2": 120.6, "excess_volume_A3_per_A2": 0.98, "disturbed_atoms_per_nm2": 48.9, "thickness_of_their_layer_A": 9.4, "change_in_pairs_within_2.92_A_per_nm2": {"Si–Si": -6.6, "Si–Mo": -23.2, "Mo–Mo": 0.0}, "shortest_distances_A": {"Si–Si": {"here": 2.34, "in_the_bulk": 2.58}, "Si–Mo": {"here": 2.45, "in_the_bulk": 2.6}, "Mo–Mo": {"here": 3.05, "in_the_bulk": 3.2}}, "roomiest_hole's_distance_to_its_atoms_A": {"here": 2.99, "in_the_bulk": 1.73}}, "clean": {"repeat's_area_A2": 120.6, "excess_volume_A3_per_A2": 0.3, "disturbed_atoms_per_nm2": 37.3, "thickness_of_their_layer_A": 6.8, "change_in_pairs_within_2.92_A_per_nm2": {"Si–Si": -2.5, "Si–Mo": -14.9, "Mo–Mo": 0.8}, "shortest_distances_A": {"Si–Si": {"here": 2.27, "in_the_bulk": 2.58}, "Si–Mo": {"here": 2.43, "in_the_bulk": 2.6}, "Mo–Mo": {"here": 2.59, "in_the_bulk": 3.2}}, "roomiest_hole's_distance_to_its_atoms_A": {"here": 2.07, "in_the_bulk": 1.73}}}, "structure": {"repeat_in_the_plane_A": [[10.1225, 0.0, 0.0], [1.0175, 11.9165, 0.0]], "lower_crystal": {"fills_the_heights_below_A": 0.0, "vectors_A": [[10.1225, 0.0, 0.0], [1.0175, 11.9165, 0.0], [2.0227, -4.0297, 0.3325]], "atoms_A": [["Mo", -2.031, -13.759, -0.831], ["Si", -2.029, -11.172, -0.385], ["Si", -2.028, -8.631, 0.053]]}, "atoms_between_A": [["Si", 9.111, 3.285, 0.054], ["Mo", 7.089, 9.902, 0.166], ["Si", 4.053, 4.603, 0.277], ["Si", 2.03, 11.174, 0.385], ["Mo", 9.108, 5.875, 0.495], ["Si", 6.073, 0.571, 0.614], ["Si", 4.053, 7.145, 0.719], ["Mo", 1.015, 1.842, 0.827], ["Si", 9.113, 8.452, 0.951], ["Si", 6.075, 3.113, 1.059], ["Mo", 4.06, 9.733, 1.161], ["Si", 1.007, 4.43, 1.29], ["Si", 9.119, 11.002, 1.378], ["Mo", 6.081, 5.697, 1.499], ["Si", 3.037, 0.405, 1.613], ["Si", 1.021, 6.978, 1.703], ["Mo", 8.089, 1.67, 1.818], ["Si", 6.084, 8.286, 1.945], ["Si", 3.038, 2.949, 2.042], ["Mo", 1.017, 9.556, 2.147], ["Si", 8.105, 4.252, 2.272], ["Si", 6.081, 10.827, 2.383], ["Mo", 3.044, 5.536, 2.479], ["Si", 10.108, 0.237, 2.618], ["Si", 8.121, 6.793, 2.741], ["Mo", 5.064, 1.493, 2.835], ["Si", 3.04, 8.108, 2.938], ["Si", 10.13, 2.779, 3.035], ["Mo", 8.096, 9.387, 3.161], ["Si", 5.052, 4.08, 3.296], ["Si", 3.049, 10.666, 3.353], ["Mo", 10.146, 5.338, 3.441], ["Si", 7.087, 0.059, 3.597], ["Si", 5.058, 6.64, 3.699], ["Mo", 2.027, 1.33, 3.816], ["Si", 10.115, 7.911, 3.955], ["Si", 7.114, 2.6, 4.076], ["Mo", 5.068, 9.213, 4.163], ["Si", 2.012, 3.917, 4.27], ["Si", 10.131, 10.491, 4.349], ["Mo", 7.073, 5.173, 4.469], ["Si", 5.06, 11.808, 4.597], ["Si", 1.999, 6.444, 4.717], ["Mo", 9.117, 1.153, 4.775], ["Si", 7.12, 7.744, 4.922], ["Si", 4.012, 2.44, 5.044], ["Mo", 2.034, 9.064, 5.11], ["Si", 9.114, 3.827, 5.205], ["Si", 7.1, 10.338, 5.389], ["Mo", 4.047, 4.999, 5.435], ["Si", 2.019, 11.647, 5.561], ["Mo", 6.064, 0.985, 5.826], ["Si", 4.028, 7.554, 5.951], ["Si", 0.932, 2.276, 6.059], ["Mo", 9.138, 8.898, 6.091], ["Si", 6.04, 3.566, 6.198], ["Si", 4.028, 10.153, 6.35], ["Si", 8.754, 6.214, 6.37], ["Mo", 0.95, 4.861, 6.476], ["Si", 9.175, 11.452, 6.51], ["Si", 6.087, 6.126, 6.642], ["Si", 1.043, 7.451, 6.793], ["Mo", 2.981, 0.854, 6.824], ["Mo", 6.063, 8.723, 7.103], ["Si", 2.999, 3.511, 7.229], ["Si", 1.038, 10.0, 7.259], ["Si", 5.975, 11.273, 7.514], ["Si", 7.679, 1.596, 7.696], ["Mo", 10.1, 0.677, 7.811], ["Si", 5.014, 1.966, 7.962], ["Mo", 3.037, 8.554, 8.066], ["Si", 9.849, 3.226, 8.09], ["S", 8.16, 8.662, 8.261], ["Si", 2.572, 5.851, 8.327], ["Si", 7.45, 3.932, 8.378], ["Mo", 4.994, 4.472, 8.465], ["Si", 3.009, 11.085, 8.607], ["Si", 9.97, 5.665, 8.694], ["Mo", 7.423, 6.423, 8.813], ["Si", 4.877, 7.018, 8.868], ["Si", 1.97, 1.698, 9.035], ["Si", 5.029, 9.651, 9.31], ["S", 7.451, 11.606, 9.781], ["Mo", 4.008, 0.331, 9.786], ["Si", 8.92, 1.624, 9.973], ["S", 1.738, 8.22, 10.011], ["Mo", 6.439, 2.193, 10.087], ["Si", 3.954, 2.913, 10.233], ["Si", 1.3, 3.535, 10.411], ["Mo", 8.927, 4.14, 10.458], ["Si", 1.424, 11.857, 10.472], ["Si", 8.244, 8.794, 10.527], ["Si", 6.421, 4.837, 10.567], ["Si", 3.855, 5.435, 10.625], ["Mo", 1.351, 6.01, 10.782], ["Si", 9.02, 6.629, 10.94], ["Si", 6.27, 7.408, 10.966], ["Mo", 3.819, 8.011, 11.095], ["S", 10.21, 10.066, 11.142], ["Mo", 6.324, 10.028, 11.428], ["Si", 3.736, 10.657, 11.477], ["Mo", 7.827, 0.029, 11.824], ["Si", 5.345, 0.67, 11.966], ["Si", 2.783, 1.235, 11.975], ["Mo", 0.308, 1.909, 12.134], ["Si", 7.931, 2.538, 12.247], ["Si", 5.371, 3.206, 12.362], ["Mo", 2.86, 3.836, 12.424], ["Si", 10.44, 4.469, 12.577], ["Si", 7.893, 5.15, 12.679], ["Mo", 5.358, 5.779, 12.764], ["Si", 2.817, 6.441, 12.88], ["Si", 10.435, 7.127, 12.971], ["Mo", 7.874, 7.714, 13.096], ["Si", 5.325, 8.364, 13.2], ["Si", 2.754, 9.041, 13.27], ["Mo", 10.384, 9.651, 13.487], ["Si", 7.885, 10.249, 13.504], ["Si", 5.334, 10.925, 13.668], ["Mo", 2.86, 11.584, 13.811], ["Si", 9.477, 0.271, 13.849], ["Si", 6.889, 0.926, 14.029], ["Mo", 4.346, 1.601, 14.12], ["Si", 1.824, 2.205, 14.211], ["Si", 9.413, 2.849, 14.345], ["Mo", 6.882, 3.52, 14.435], ["Si", 4.354, 4.153, 14.539], ["Si", 1.811, 4.802, 14.67], ["Mo", 9.408, 5.441, 14.766], ["Si", 6.88, 6.096, 14.853], ["Si", 4.329, 6.739, 14.994], ["Mo", 1.806, 7.361, 15.108], ["Si", 9.399, 8.021, 15.182], ["Si", 6.858, 8.665, 15.315], ["Mo", 4.33, 9.291, 15.42], ["Si", 1.808, 9.946, 15.521], ["Si", 9.397, 10.598, 15.657], ["Mo", 6.873, 11.221, 15.747], ["Si", 4.336, 11.867, 15.855], ["Si", 0.802, 0.599, 16.003], ["Mo", 8.402, 1.244, 16.097], ["Si", 5.872, 1.874, 16.204], ["Si", 3.33, 2.53, 16.338], ["Mo", 0.805, 3.179, 16.435], ["Si", 8.403, 3.81, 16.533], ["Si", 5.859, 4.46, 16.664], ["Mo", 3.328, 5.101, 16.761]], "upper_crystal": {"fills_the_heights_above_A": 16.81, "vectors_A": [[10.1225, 0.0, 0.0], [1.0175, 11.9165, 0.0], [2.5322, 1.9283, 0.3319]], "atoms_A": [["Mo", -7.812, -6.816, 16.761], ["Si", -8.825, -5.871, 18.987], ["Si", -9.821, -4.943, 21.174]]}}, "notes_on_the_results": {"doubts": ["The host has changed its form, which the added resistance includes. With the guests taken out again, r²SCAN relaxes it to 8.21 eV a repeat above the clean form, where it has 39.1 fΩ m² against the clean form's 21.0.", "The segregation energy counts from the guest as an added atom in the bulk. ", "This crystal has few states at its Fermi level, so a defect's energy settles slowly with the cell. Neither the bulk's cell nor the boundary's is shown to be large enough for the segregation energy.", "Fewer than two of the independent searches ended on a form that r²SCAN puts within 0.03 J/m² of this one, so a lower one may well exist.", "This conductor has so few channels that over a quarter find none across the boundary at the same wavevector of this repeat. A boundary with no short repeat may resist quite differently.", "In r²SCAN, PBEsol and LAK: a crystal has few channels. ", "In LAK: the sum over k-points may be over 5% off."]}, "run_times": ["search for the boundary's low forms, on the learned potentials PET-MAD-XS and PET-MAD, 5 runs: 6,756 to 6,819 s each on 32 vCPUs (AMD EPYC).", "anneals by molecular dynamics, and relaxations with a learned potential, and not DFT (293 atoms): 594 s on one shared H100.", "r²SCAN relaxation of a form of the boundary, in our DFT code, 19 runs (293 atoms): 315 to 1,183 s each on 16 vCPUs (AMD EPYC, AMD EPYC 9R45, Intel Xeon, Intel Xeon 6975P-C, Intel Xeon Platinum 8488C).", "r²SCAN single points of the grains' perfect crystals, in our DFT code, 2 runs (3 atoms): 8 to 13 s each on one H200.", "r²SCAN relaxation of the clean boundary, in our DFT code (297 atoms): 10 s on one H200.", "relaxations of the guest in the perfect crystal's holes, on the learned potential PET-MAD (289 atoms): 223 s on 32 vCPUs (Intel Xeon).", "r²SCAN relaxation of the guest in the perfect crystal, in our DFT code, 3 runs (289 atoms): 19 to 25 s each on one H100.", "r²SCAN single point of the perfect supercell, in our DFT code, 2 runs (288 atoms): 10 to 56 s each on one H100.", "r²SCAN single point of the guest in the perfect crystal, in our DFT code (289 atoms): 88 s on one H100.", "PBEsol relaxation of the bulk, in our DFT code (3 atoms): 36 s on 16 vCPUs (AMD EPYC).", "PBEsol single point of the guest in the perfect crystal, in our DFT code (289 atoms): 65 s on one H100.", "PBEsol single point of the perfect supercell, in our DFT code (288 atoms): 30 s on one H100.", "RPBE relaxation of the bulk, in our DFT code (3 atoms): 35 s on 16 vCPUs (AMD EPYC).", "RPBE single point of the guest in the perfect crystal, in our DFT code (289 atoms): 60 s on one H100.", "RPBE single point of the perfect supercell, in our DFT code (288 atoms): 33 s on one H100.", "r²SCAN single point of the bicrystal with its guests, in our DFT code (293 atoms): 7,469 s on 32 vCPUs (Intel Xeon).", "PBEsol single point of the bicrystal with its guests, in our DFT code (293 atoms): 1,181 s on 32 vCPUs (AMD EPYC).", "PBEsol single points of the grains' perfect crystals, in our DFT code (3 atoms): 12 s on one H200.", "RPBE single point of the bicrystal with its guests, in our DFT code (293 atoms): 3,311 s on 32 vCPUs (AMD EPYC 9755).", "RPBE single points of the grains' perfect crystals, in our DFT code (3 atoms): 14 s on one H200.", "r²SCAN single point of the bicrystal, in our DFT code (297 atoms): 120 s on one H200.", "PBEsol single point of the bicrystal, in our DFT code (297 atoms): 55 s on one H200.", "RPBE single point of the bicrystal, in our DFT code (297 atoms): 58 s on one H200.", "r²SCAN transmission in our DFT code, 2 runs (504 to 508 atoms): 510 to 1,503 s each on one H100.", "PBEsol transmission in our DFT code (508 atoms): 503 s on one H100.", "LAK transmission in our DFT code (508 atoms): 1,512 s on one H100.", "r²SCAN transmission in our DFT code (510 atoms): 483 s on one H200.", "PBEsol transmission in our DFT code (510 atoms): 429 s on one H200.", "LAK transmission in our DFT code (510 atoms): 513 s on one H200.", "r²SCAN relaxation of the boundary with its guests taken out again, in our DFT code (285 atoms): 1,743 s on 16 vCPUs (Intel Xeon)."]}